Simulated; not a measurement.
{"formula": "Ba2In5Sn3", "space_group": "Ibam", "property": "Bader charges", "method": {"name": "r²SCAN, with Bader's analysis of the density", "program": "our DFT code", "known_error": "In our tests on over 100 crystals, our DFT code's and VASP's mean charges of an element differed by 0.01 e in the median, and by about 0.3 e at most, in perchlorates, where our DFT code's match a calculation with all the electrons."}, "notes": ["Sites are numbered by element in the order of the structure's list, and are given only where an element's atoms differ by 0.05 e or more.", "A Bader charge is not an oxidation state: in a salt it's usually smaller, and in an alloy it also counts how the atoms share the space.", "Our own script averages the atoms' charges, and gives any maximum of the density on a bond between two like atoms of a non-metal or metalloid to those atoms.", "Electrons between the atoms, as in an electride, count as an atom's unless the density has a maximum there.", "The values leave out spin–orbit coupling.", "The remaining notes are on the crystal's structure and ground state.", "r²SCAN puts grey tin, the reference for Sn, about 0.1 eV per atom too far below white tin, the metal (against the real difference in Mehl et al., arXiv:2010.07168). So a metal's formation energy can be about 0.1 eV too high for each Sn atom, as our fit to measured intermetallics also finds, with a wide scatter. That changes its energy above the hull only where elemental Sn is a competing phase."], "structure": {"cell": {"a": 11.209, "b": 15.02, "c": 7.473}, "sites": [["Ba", "8j", 0.2495, 0.3749, 0], ["In", "4a", 0, 0, 0.25], ["In", "8g", 0, 0.2487, 0.25], ["In", "8j", 0.1204, 0.6281, 0], ["Sn", "4b", 0.5, 0, 0.25], ["Sn", "8j", 0.1251, 0.1236, 0]], "relaxed_in": "r²SCAN", "starting_structure": "a calculated one from the Alexandria database"}, "values": {"mean_charges_e": {"Ba": 1.31, "In": -0.19, "Sn": -0.56}, "charges_of_unlike_sites_e": {"In1": -0.12, "In2": -0.21, "In3": -0.2, "Sn1": -0.52, "Sn2": -0.59}, "mean_basin_volumes_Å3": {"Ba": 30.9, "In": 29.8, "Sn": 34.6}}, "ground_state": {"method": "r²SCAN", "program": "our DFT code", "energy_above_hull_meV_per_atom": 26, "magnetic_order": "none"}, "run_times": {"this_property": ["Our DFT code, r²SCAN single point with Bader charges (20 atoms, 160 k-points): 42 s on 16 vCPUs (Intel Xeon)."]}}